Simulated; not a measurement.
{"formula": "Zr2Co2Zn3", "space_group": "C2/m", "property": "orbital make-up of the electronic states", "method": {"name": "r²SCAN, with Löwdin's projections of the states", "program": "our DFT code", "known_error": "In our tests on 61 crystals, our DFT code and VASP agreed within 0.05 eV on a centre and 1 point on a share nine times in ten, but another choice of orbitals often changes a share by 10 to 60% of itself, and typically moves a centre by 0.1 eV, or by 0.3 for an early metal's d and 0.7 for a metal's p."}, "notes": ["Our DFT code projects the states on free atoms' orbitals, made orthogonal by Löwdin's method, and our own script averages over energy, so counts and shares are approximate.", "A shell's centre is the mean energy of the middle 80% of its filled states, over all its element's atoms, and its marks are the means around their 10% and 90% points. Its count includes its share of the bonds, so a formally empty shell has one too.", "In our tests against measurement (in arXiv:1505.05245 and arXiv:2007.11150), r²SCAN put the d states of Zn and Cd 1.6 to 3.2 eV too high.", "Energies are from the Fermi level, and states are counted down to −12 eV, or −17 for Zr 4d and Zn 3d. A shell may have gaps between its marks, so its centre is a mean and needn't be a level. Weight in a distant band can pull a mark far out, and the centre too.", "Densities of states are of both spins, and are converged to about 5%, except beside narrow peaks and in dips. Those at the Fermi level are averaged over about 0.1 eV, so beside a steep edge they take in its tail.", "The rest of the states lies in shells that aren't named, such as most elements' outer s, or in no orbital, as between the atoms. Most metals' empty p shells aren't projected on, so their neighbours' counts and shares take in part of that weight.", "The remaining notes are on the crystal's structure and ground state.", "r²SCAN puts the magnetic metals Cr, Fe and Co too low in energy beside many of their compounds, so one that has been made can seem unstable, most of all where that element is among its competing phases.", "r²SCAN can give a metal moments that are too large, or that the real one lacks, and can choose the wrong order."], "structure": {"cell": {"a": 9.116, "b": 4.08, "c": 5.99, "beta": 104.28}, "sites": [["Zr", "4i", 0.377, 0, 0.6471], ["Co", "4i", 0.0932, 0, 0.6577], ["Zn", "2a", 0, 0, 0], ["Zn", "4i", 0.2939, 0, 0.123]], "relaxed_in": "r²SCAN", "starting_structure": "a calculated one from the Alexandria database"}, "values": {"filled_shells": {"Zr 4d": {"electrons_per_atom": 3.4, "centre_eV": -2.13, "lower_mark_eV": -4.9, "upper_mark_eV": -0.4}, "Co 3d": {"electrons_per_atom": 7.9, "centre_eV": -2.19, "lower_mark_eV": -3.6, "upper_mark_eV": -0.8}, "Zn 3d": {"electrons_per_atom": 9.9, "centre_eV": -7.44, "lower_mark_eV": -7.9, "upper_mark_eV": -7.0}}, "states_at_the_fermi_level_per_eV_per_atom": 0.53, "mean_states_per_eV_per_atom_in_ranges_from_the_fermi_level": {"−1.5 to 0 eV": 0.79, "−0.3 to 0 eV": 0.54, "0 to 0.3 eV": 0.55, "0 to 1.5 eV": 0.73}, "shares_at_the_fermi_level_percent": {"Zr 4d": 45, "Co 3d": 30, "Zn 3d": 1, "the rest": 24}, "states_at_the_fermi_level_per_eV_per_atom_of_its_element": {"Zr 4d": 0.84, "Co 3d": 0.56, "Zn 3d": 0.012}}, "ground_state": {"method": "r²SCAN", "program": "our DFT code", "energy_above_hull_meV_per_atom": 85, "magnetic_order": "antiferromagnetic"}, "notes_on_the_results": {"notes": ["Within 1.5 eV of the Fermi level the density of states, per eV and atom and averaged over about 0.1 eV, is highest (1.06) at the lower end of that range. Within 1.5 eV of the Fermi level it is lowest (0.50) at +0.40 eV."]}, "run_times": {"this_property": ["Our DFT code, r²SCAN single point with density of states (14 atoms, 216 k-points, 1,536-point k-mesh for the density of states, spin-polarised): 2.0 min on 16 vCPUs (AMD EPYC)."]}}